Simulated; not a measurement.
{"series": "On surfaces of Al₂O₃ that end in a halide, AlCl₂(CH₃) hands one Cl to a metal atom, and leaves with one of the surface's halogen atoms", "what_changes": "the face or the site", "about": "These values are gathered from the members' own records, and the series may have further members that aren't given here. A pair of members is compared in the methods that have both. The methods disagree on it if two put it in opposite orders, each by more than any stated margin, and it's otherwise too close to tell if one is within that margin. Signs are counted likewise. A percentage is null where the mean size is within the margin. Agreement between methods doesn't show that they're right.", "quantities": [{"quantity": "the barrier from the lowest earlier minimum on the surface to the saddle, in eV", "methods_and_checks": ["A model of a step in thermal atomic layer etching. Materials and reagents are varied systematically, so this pair needn't be a known or workable etch. A star marks what is bound to the surface. Each gas is the one written molecule, though some would condense or form dimers, as those of Al and Ga do strongly. Plane-wave PAW DFT on slabs in the DFT code, with no zero-point terms. A learned potential proposed the structures, r²SCAN+rVV10 converged them, and any other method is a single point on those. This sort missed our check against the temperatures at which chlorosilanes begin to exchange Cl for F on fluoride powders, which tests only an order. Over 14 cases, the path's highest point over the free reagent in r²SCAN+rVV10 put 16 of 22 like pairs (73%) in the measured order, where the mark was 75% and chance gives 50%. No other reagent or sort of surface was tested. Si(CH₃)₄, which doesn't react, lay above SiCl₄ on 5 of the 5 fluorides that have both values, where the mark was 5 of 6. No single step's measured barrier was found. RPBE has no dispersion term, so can put a state that dispersion binds, as it does a large adsorbed molecule, far too high. The methods' agreement is therefore also counted without it. A search with twice the effort and another seed led DFT to a highest saddle or a product over 0.1 eV lower in 8 of 28 repeated cases (by up to 1.19 eV), and to another sort of outcome in 3. On bare oxides alone, it found a lower one in 4 of 7. "], "members": [{"member": "amorphous Al₂O₃ with 7.2 F per nm²", "note": "F* + AlCl₂(CH₃) → Cl* + AlFCl(CH₃). Al goes to a terminal F of the same Al atom. The Al–F bond is already made at the path's start, and its forming may have a barrier. The path starts after a move of one of the surface's F, whose barrier is unknown. In r²SCAN+rVV10 this path's own products lie 1.3 eV above the saddle. It's on the prepared surface, which can rebuild to a lower form. Its own record lists a doubt.", "r²SCAN+rVV10": 0.64, "HSE06-D3(BJ)": 0.7, "rev-vdW-DF2": 0.57, "RPBE": 0.66, "ωB97M-V": 0.62}, {"member": "fluorinated α-Al₂O₃(0001), with 10.2 F per nm²", "note": "F* + AlCl₂(CH₃) → Cl* + AlFCl(CH₃). Al goes to a terminal F of the same Al atom. The Al–F bond is already made at the path's start, and its forming may have a barrier. In r²SCAN+rVV10 this path's own products lie 1.5 eV above the saddle. It's on the prepared surface, which can rebuild to a lower form. Its own record lists a doubt.", "r²SCAN+rVV10": 0.17, "HSE06-D3(BJ)": 0.21, "rev-vdW-DF2": 0.2, "RPBE": 0.31, "ωB97M-V": 0.14}, {"member": "fluorinated α-Al₂O₃(0001), with 15.3 F per nm²", "note": "F* + AlCl₂(CH₃) → Cl* + AlFCl(CH₃). Al goes to a bridging F of the same Al atom. The path also pulls the metal atom from its site. In r²SCAN+rVV10 this path's own products lie 1.6 eV above the saddle. Its path ends far above the lowest product."}], "agreement": {"margin": 0.03, "all methods but RPBE": {"on_each_member's_sign": {"agree": 2, "disagree": 0}, "on_each_pair's_order": {"agree": 1, "disagree": 0}}, "all methods": {"on_each_member's_sign": {"agree": 2, "disagree": 0}, "on_each_pair's_order": {"agree": 1, "disagree": 0}}, "HSE06-D3(BJ) against r²SCAN+rVV10": {"on_each_member's_sign": {"agree": 2, "disagree": 0}, "on_each_pair's_order": {"agree": 1, "disagree": 0}, "mean_difference": 0.05, "mean_absolute_difference_as_percent_of_the_mean_size": 12.3, "mean_absolute_difference_in_changes_between_members_as_percent_of_their_mean_size": 4.3}, "rev-vdW-DF2 against r²SCAN+rVV10": {"on_each_member's_sign": {"agree": 2, "disagree": 0}, "on_each_pair's_order": {"agree": 1, "disagree": 0}, "mean_difference": -0.02, "mean_absolute_difference_as_percent_of_the_mean_size": 12.3, "mean_absolute_difference_in_changes_between_members_as_percent_of_their_mean_size": 21.3}, "ωB97M-V against r²SCAN+rVV10": {"on_each_member's_sign": {"agree": 2, "disagree": 0}, "on_each_pair's_order": {"agree": 1, "disagree": 0}, "mean_difference": -0.025, "mean_absolute_difference_as_percent_of_the_mean_size": 6.2, "mean_absolute_difference_in_changes_between_members_as_percent_of_their_mean_size": 2.1}, "RPBE against r²SCAN+rVV10": {"on_each_member's_sign": {"agree": 2, "disagree": 0}, "on_each_pair's_order": {"agree": 1, "disagree": 0}, "mean_difference": 0.08, "mean_absolute_difference_as_percent_of_the_mean_size": 19.8, "mean_absolute_difference_in_changes_between_members_as_percent_of_their_mean_size": 25.5}}}, {"quantity": "the largest rise on the whole way from the reactants to the products, any desorption included, in eV", "methods_and_checks": ["A model of a step in thermal atomic layer etching. Materials and reagents are varied systematically, so this pair needn't be a known or workable etch. A star marks what is bound to the surface. Each gas is the one written molecule, though some would condense or form dimers, as those of Al and Ga do strongly. Plane-wave PAW DFT on slabs in the DFT code, with no zero-point terms. A learned potential proposed the structures, r²SCAN+rVV10 converged them, and any other method is a single point on those. This sort missed our check against the temperatures at which chlorosilanes begin to exchange Cl for F on fluoride powders, which tests only an order. Over 14 cases, the path's highest point over the free reagent in r²SCAN+rVV10 put 16 of 22 like pairs (73%) in the measured order, where the mark was 75% and chance gives 50%. No other reagent or sort of surface was tested. Si(CH₃)₄, which doesn't react, lay above SiCl₄ on 5 of the 5 fluorides that have both values, where the mark was 5 of 6. No single step's measured barrier was found. RPBE has no dispersion term, so can put a state that dispersion binds, as it does a large adsorbed molecule, far too high. The methods' agreement is therefore also counted without it. A search with twice the effort and another seed led DFT to a highest saddle or a product over 0.1 eV lower in 8 of 28 repeated cases (by up to 1.19 eV), and to another sort of outcome in 3. On bare oxides alone, it found a lower one in 4 of 7. "], "members": [{"member": "amorphous Al₂O₃ with 7.2 F per nm²", "note": "F* + AlCl₂(CH₃) → Cl* + AlFCl(CH₃). Al goes to a terminal F of the same Al atom. The Al–F bond is already made at the path's start, and its forming may have a barrier. The path starts after a move of one of the surface's F, whose barrier is unknown. In r²SCAN+rVV10 this path's own products lie 1.3 eV above the saddle. It's on the prepared surface, which can rebuild to a lower form. Its own record lists a doubt.", "r²SCAN+rVV10": 1.95, "HSE06-D3(BJ)": 1.96, "rev-vdW-DF2": 1.64, "RPBE": 0.93, "ωB97M-V": 1.89}, {"member": "fluorinated α-Al₂O₃(0001), with 10.2 F per nm²", "note": "F* + AlCl₂(CH₃) → Cl* + AlFCl(CH₃). Al goes to a terminal F of the same Al atom. The Al–F bond is already made at the path's start, and its forming may have a barrier. In r²SCAN+rVV10 this path's own products lie 1.5 eV above the saddle. It's on the prepared surface, which can rebuild to a lower form. Its own record lists a doubt.", "r²SCAN+rVV10": 1.94, "HSE06-D3(BJ)": 1.86, "rev-vdW-DF2": 1.58, "RPBE": 0.71, "ωB97M-V": 1.88}, {"member": "fluorinated α-Al₂O₃(0001), with 15.3 F per nm²", "note": "F* + AlCl₂(CH₃) → Cl* + AlFCl(CH₃). Al goes to a bridging F of the same Al atom. The path also pulls the metal atom from its site. In r²SCAN+rVV10 this path's own products lie 1.6 eV above the saddle. Its path ends far above the lowest product."}], "agreement": {"margin": 0.03, "all methods but RPBE": {"on_each_member's_sign": {"agree": 2, "disagree": 0}, "on_each_pair's_order": {"agree": 0, "disagree": 0, "too_close_to_tell": 1}}, "all methods": {"on_each_member's_sign": {"agree": 2, "disagree": 0}, "on_each_pair's_order": {"agree": 0, "disagree": 0, "too_close_to_tell": 1}}, "HSE06-D3(BJ) against r²SCAN+rVV10": {"on_each_member's_sign": {"agree": 2, "disagree": 0}, "on_each_pair's_order": {"agree": 0, "disagree": 0, "too_close_to_tell": 1}, "mean_difference": -0.035, "mean_absolute_difference_as_percent_of_the_mean_size": 2.3, "mean_absolute_difference_in_changes_between_members_as_percent_of_their_mean_size": null}, "rev-vdW-DF2 against r²SCAN+rVV10": {"on_each_member's_sign": {"agree": 2, "disagree": 0}, "on_each_pair's_order": {"agree": 0, "disagree": 0, "too_close_to_tell": 1}, "mean_difference": -0.335, "mean_absolute_difference_as_percent_of_the_mean_size": 17.2, "mean_absolute_difference_in_changes_between_members_as_percent_of_their_mean_size": null}, "ωB97M-V against r²SCAN+rVV10": {"on_each_member's_sign": {"agree": 2, "disagree": 0}, "on_each_pair's_order": {"agree": 0, "disagree": 0, "too_close_to_tell": 1}, "mean_difference": -0.06, "mean_absolute_difference_as_percent_of_the_mean_size": 3.1, "mean_absolute_difference_in_changes_between_members_as_percent_of_their_mean_size": null}, "RPBE against r²SCAN+rVV10": {"on_each_member's_sign": {"agree": 2, "disagree": 0}, "on_each_pair's_order": {"agree": 0, "disagree": 0, "too_close_to_tell": 1}, "mean_difference": -1.12, "mean_absolute_difference_as_percent_of_the_mean_size": 57.8, "mean_absolute_difference_in_changes_between_members_as_percent_of_their_mean_size": null}}}, {"quantity": "the saddle's energy from the gas, in eV", "methods_and_checks": ["A model of a step in thermal atomic layer etching. Materials and reagents are varied systematically, so this pair needn't be a known or workable etch. A star marks what is bound to the surface. Each gas is the one written molecule, though some would condense or form dimers, as those of Al and Ga do strongly. Plane-wave PAW DFT on slabs in the DFT code, with no zero-point terms. A learned potential proposed the structures, r²SCAN+rVV10 converged them, and any other method is a single point on those. This sort missed our check against the temperatures at which chlorosilanes begin to exchange Cl for F on fluoride powders, which tests only an order. Over 14 cases, the path's highest point over the free reagent in r²SCAN+rVV10 put 16 of 22 like pairs (73%) in the measured order, where the mark was 75% and chance gives 50%. No other reagent or sort of surface was tested. Si(CH₃)₄, which doesn't react, lay above SiCl₄ on 5 of the 5 fluorides that have both values, where the mark was 5 of 6. No single step's measured barrier was found. RPBE has no dispersion term, so can put a state that dispersion binds, as it does a large adsorbed molecule, far too high. The methods' agreement is therefore also counted without it. A search with twice the effort and another seed led DFT to a highest saddle or a product over 0.1 eV lower in 8 of 28 repeated cases (by up to 1.19 eV), and to another sort of outcome in 3. On bare oxides alone, it found a lower one in 4 of 7. "], "members": [{"member": "amorphous Al₂O₃ with 7.2 F per nm²", "note": "F* + AlCl₂(CH₃) → Cl* + AlFCl(CH₃). Al goes to a terminal F of the same Al atom. The Al–F bond is already made at the path's start, and its forming may have a barrier. The path starts after a move of one of the surface's F, whose barrier is unknown. In r²SCAN+rVV10 this path's own products lie 1.3 eV above the saddle. It's on the prepared surface, which can rebuild to a lower form. Its own record lists a doubt.", "r²SCAN+rVV10": -1.31, "HSE06-D3(BJ)": -1.3, "rev-vdW-DF2": -1.08, "RPBE": -0.21, "ωB97M-V": -1.3}, {"member": "fluorinated α-Al₂O₃(0001), with 10.2 F per nm²", "note": "F* + AlCl₂(CH₃) → Cl* + AlFCl(CH₃). Al goes to a terminal F of the same Al atom. The Al–F bond is already made at the path's start, and its forming may have a barrier. In r²SCAN+rVV10 this path's own products lie 1.5 eV above the saddle. It's on the prepared surface, which can rebuild to a lower form. Its own record lists a doubt.", "r²SCAN+rVV10": -1.5, "HSE06-D3(BJ)": -1.48, "rev-vdW-DF2": -1.24, "RPBE": -0.35, "ωB97M-V": -1.51}, {"member": "fluorinated α-Al₂O₃(0001), with 15.3 F per nm²", "note": "F* + AlCl₂(CH₃) → Cl* + AlFCl(CH₃). Al goes to a bridging F of the same Al atom. The path also pulls the metal atom from its site. In r²SCAN+rVV10 this path's own products lie 1.6 eV above the saddle. Its path ends far above the lowest product."}], "agreement": {"margin": 0.03, "all methods but RPBE": {"on_each_member's_sign": {"agree": 2, "disagree": 0}, "on_each_pair's_order": {"agree": 1, "disagree": 0}}, "all methods": {"on_each_member's_sign": {"agree": 2, "disagree": 0}, "on_each_pair's_order": {"agree": 1, "disagree": 0}}, "HSE06-D3(BJ) against r²SCAN+rVV10": {"on_each_member's_sign": {"agree": 2, "disagree": 0}, "on_each_pair's_order": {"agree": 1, "disagree": 0}, "mean_difference": 0.015, "mean_absolute_difference_as_percent_of_the_mean_size": 1.1, "mean_absolute_difference_in_changes_between_members_as_percent_of_their_mean_size": 5.3}, "rev-vdW-DF2 against r²SCAN+rVV10": {"on_each_member's_sign": {"agree": 2, "disagree": 0}, "on_each_pair's_order": {"agree": 1, "disagree": 0}, "mean_difference": 0.245, "mean_absolute_difference_as_percent_of_the_mean_size": 17.4, "mean_absolute_difference_in_changes_between_members_as_percent_of_their_mean_size": 15.8}, "ωB97M-V against r²SCAN+rVV10": {"on_each_member's_sign": {"agree": 2, "disagree": 0}, "on_each_pair's_order": {"agree": 1, "disagree": 0}, "mean_difference": 0.0, "mean_absolute_difference_as_percent_of_the_mean_size": 0.7, "mean_absolute_difference_in_changes_between_members_as_percent_of_their_mean_size": 10.5}, "RPBE against r²SCAN+rVV10": {"on_each_member's_sign": {"agree": 2, "disagree": 0}, "on_each_pair's_order": {"agree": 1, "disagree": 0}, "mean_difference": 1.12, "mean_absolute_difference_as_percent_of_the_mean_size": 80.1, "mean_absolute_difference_in_changes_between_members_as_percent_of_their_mean_size": 26.3}}}, {"quantity": "the adsorption energy, in eV", "methods_and_checks": ["A model of a step in thermal atomic layer etching. Materials and reagents are varied systematically, so this pair needn't be a known or workable etch. A star marks what is bound to the surface. Each gas is the one written molecule, though some would condense or form dimers, as those of Al and Ga do strongly. Plane-wave PAW DFT on slabs in the DFT code, with no zero-point terms. A learned potential proposed the structures, r²SCAN+rVV10 converged them, and any other method is a single point on those. This sort missed our check against the temperatures at which chlorosilanes begin to exchange Cl for F on fluoride powders, which tests only an order. Over 14 cases, the path's highest point over the free reagent in r²SCAN+rVV10 put 16 of 22 like pairs (73%) in the measured order, where the mark was 75% and chance gives 50%. No other reagent or sort of surface was tested. Si(CH₃)₄, which doesn't react, lay above SiCl₄ on 5 of the 5 fluorides that have both values, where the mark was 5 of 6. No single step's measured barrier was found. RPBE has no dispersion term, so can put a state that dispersion binds, as it does a large adsorbed molecule, far too high. The methods' agreement is therefore also counted without it. A search with twice the effort and another seed led DFT to a highest saddle or a product over 0.1 eV lower in 8 of 28 repeated cases (by up to 1.19 eV), and to another sort of outcome in 3. On bare oxides alone, it found a lower one in 4 of 7. "], "members": [{"member": "amorphous Al₂O₃ with 7.2 F per nm²", "note": "F* + AlCl₂(CH₃) → Cl* + AlFCl(CH₃). The gas is bound as an adduct, by its Al to the surface's F. It's on the prepared surface, which can rebuild to a lower form. Its own record lists a doubt.", "r²SCAN+rVV10": -1.95, "HSE06-D3(BJ)": -2.0, "rev-vdW-DF2": -1.66, "RPBE": -0.87, "ωB97M-V": -1.92}, {"member": "fluorinated α-Al₂O₃(0001), with 10.2 F per nm²", "note": "F* + AlCl₂(CH₃) → Cl* + AlFCl(CH₃). The gas is bound as an adduct, by its Al to the surface's F. It's on the prepared surface, which can rebuild to a lower form. Its own record lists a doubt.", "r²SCAN+rVV10": -1.67, "HSE06-D3(BJ)": -1.69, "rev-vdW-DF2": -1.44, "RPBE": -0.66, "ωB97M-V": -1.65}, {"member": "fluorinated α-Al₂O₃(0001), with 15.3 F per nm²", "note": "F* + AlCl₂(CH₃) → Cl* + AlFCl(CH₃). Its own record lists a doubt.", "r²SCAN+rVV10": -0.4, "HSE06-D3(BJ)": -0.51, "rev-vdW-DF2": -0.33, "RPBE": 0.24, "ωB97M-V": -0.42}], "agreement": {"margin": 0.03, "all methods but RPBE": {"on_each_member's_sign": {"agree": 3, "disagree": 0}, "on_each_pair's_order": {"agree": 3, "disagree": 0}}, "all methods": {"on_each_member's_sign": {"agree": 2, "disagree": 1}, "on_each_pair's_order": {"agree": 3, "disagree": 0}}, "HSE06-D3(BJ) against r²SCAN+rVV10": {"on_each_member's_sign": {"agree": 3, "disagree": 0}, "on_each_pair's_order": {"agree": 3, "disagree": 0}, "mean_difference": -0.06, "mean_absolute_difference_as_percent_of_the_mean_size": 4.5, "mean_absolute_difference_in_changes_between_members_as_percent_of_their_mean_size": 5.8}, "rev-vdW-DF2 against r²SCAN+rVV10": {"on_each_member's_sign": {"agree": 3, "disagree": 0}, "on_each_pair's_order": {"agree": 3, "disagree": 0}, "mean_difference": 0.197, "mean_absolute_difference_as_percent_of_the_mean_size": 14.7, "mean_absolute_difference_in_changes_between_members_as_percent_of_their_mean_size": 14.2}, "ωB97M-V against r²SCAN+rVV10": {"on_each_member's_sign": {"agree": 3, "disagree": 0}, "on_each_pair's_order": {"agree": 3, "disagree": 0}, "mean_difference": 0.01, "mean_absolute_difference_as_percent_of_the_mean_size": 1.7, "mean_absolute_difference_in_changes_between_members_as_percent_of_their_mean_size": 3.2}, "RPBE against r²SCAN+rVV10": {"on_each_member's_sign": {"agree": 2, "disagree": 1}, "on_each_pair's_order": {"agree": 3, "disagree": 0}, "mean_difference": 0.91, "mean_absolute_difference_as_percent_of_the_mean_size": 67.9, "mean_absolute_difference_in_changes_between_members_as_percent_of_their_mean_size": 28.4}}}, {"quantity": "the reaction energy, in eV", "methods_and_checks": ["A model of a step in thermal atomic layer etching. Materials and reagents are varied systematically, so this pair needn't be a known or workable etch. A star marks what is bound to the surface. Each gas is the one written molecule, though some would condense or form dimers, as those of Al and Ga do strongly. Plane-wave PAW DFT on slabs in the DFT code, with no zero-point terms. A learned potential proposed the structures, r²SCAN+rVV10 converged them, and any other method is a single point on those. This sort missed our check against the temperatures at which chlorosilanes begin to exchange Cl for F on fluoride powders, which tests only an order. Over 14 cases, the path's highest point over the free reagent in r²SCAN+rVV10 put 16 of 22 like pairs (73%) in the measured order, where the mark was 75% and chance gives 50%. No other reagent or sort of surface was tested. Si(CH₃)₄, which doesn't react, lay above SiCl₄ on 5 of the 5 fluorides that have both values, where the mark was 5 of 6. No single step's measured barrier was found. RPBE has no dispersion term, so can put a state that dispersion binds, as it does a large adsorbed molecule, far too high. The methods' agreement is therefore also counted without it. A search with twice the effort and another seed led DFT to a highest saddle or a product over 0.1 eV lower in 8 of 28 repeated cases (by up to 1.19 eV), and to another sort of outcome in 3. On bare oxides alone, it found a lower one in 4 of 7. "], "members": [{"member": "amorphous Al₂O₃ with 7.2 F per nm²", "note": "F* + AlCl₂(CH₃) → Cl* + AlFCl(CH₃). It's on the prepared surface, which can rebuild to a lower form. Its own record lists a doubt.", "r²SCAN+rVV10": -0.01, "HSE06-D3(BJ)": -0.04, "rev-vdW-DF2": -0.02, "RPBE": 0.06, "ωB97M-V": -0.03}, {"member": "fluorinated α-Al₂O₃(0001), with 10.2 F per nm²", "note": "F* + AlCl₂(CH₃) → Cl* + AlFCl(CH₃). It's on the prepared surface, which can rebuild to a lower form. Its own record lists a doubt.", "r²SCAN+rVV10": -0.04, "HSE06-D3(BJ)": -0.09, "rev-vdW-DF2": -0.06, "RPBE": 0.02, "ωB97M-V": -0.07}, {"member": "fluorinated α-Al₂O₃(0001), with 15.3 F per nm²", "note": "F* + AlCl₂(CH₃) → Cl* + AlFCl(CH₃). The surface after is in the lowest form that was found with the ligand on that atom, and not the path's own. Its own record lists a doubt.", "r²SCAN+rVV10": 0.91, "rev-vdW-DF2": 0.84, "RPBE": 1.07, "HSE06-D3(BJ)": 0.78, "ωB97M-V": 0.83}], "agreement": {"margin": 0.03, "all methods but RPBE": {"on_each_member's_sign": {"agree": 2, "disagree": 0, "too_close_to_tell": 1}, "on_each_pair's_order": {"agree": 2, "disagree": 0, "too_close_to_tell": 1}}, "all methods": {"on_each_member's_sign": {"agree": 1, "disagree": 1, "too_close_to_tell": 1}, "on_each_pair's_order": {"agree": 2, "disagree": 0, "too_close_to_tell": 1}}, "HSE06-D3(BJ) against r²SCAN+rVV10": {"on_each_member's_sign": {"agree": 2, "disagree": 0, "too_close_to_tell": 1}, "on_each_pair's_order": {"agree": 2, "disagree": 0, "too_close_to_tell": 1}, "mean_difference": -0.07, "mean_absolute_difference_as_percent_of_the_mean_size": 21.9, "mean_absolute_difference_in_changes_between_members_as_percent_of_their_mean_size": 10.5}, "rev-vdW-DF2 against r²SCAN+rVV10": {"on_each_member's_sign": {"agree": 2, "disagree": 0, "too_close_to_tell": 1}, "on_each_pair's_order": {"agree": 2, "disagree": 0, "too_close_to_tell": 1}, "mean_difference": -0.0333, "mean_absolute_difference_as_percent_of_the_mean_size": 10.4, "mean_absolute_difference_in_changes_between_members_as_percent_of_their_mean_size": 6.3}, "ωB97M-V against r²SCAN+rVV10": {"on_each_member's_sign": {"agree": 2, "disagree": 0, "too_close_to_tell": 1}, "on_each_pair's_order": {"agree": 2, "disagree": 0, "too_close_to_tell": 1}, "mean_difference": -0.0433, "mean_absolute_difference_as_percent_of_the_mean_size": 13.5, "mean_absolute_difference_in_changes_between_members_as_percent_of_their_mean_size": 6.3}, "RPBE against r²SCAN+rVV10": {"on_each_member's_sign": {"agree": 1, "disagree": 0, "too_close_to_tell": 2}, "on_each_pair's_order": {"agree": 2, "disagree": 0, "too_close_to_tell": 1}, "mean_difference": 0.0967, "mean_absolute_difference_as_percent_of_the_mean_size": 30.2, "mean_absolute_difference_in_changes_between_members_as_percent_of_their_mean_size": 10.5}}}]}